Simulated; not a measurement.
{"formula": "Ti2Ge3Si", "space_group": "Pmma", "property": "phonon spectrum", "method": {"name": "harmonic phonons by finite displacements in r²SCAN", "program": "The DFT code for the forces and phonopy 4.13 for the interpolation, with our own scripts for the force constants and sums", "known_error": "In our tests on crystals that r²SCAN makes metals without moments, the entropy at 298 K was typically 2% from the measured one and at worst 13% too low (13 crystals), the highest optical frequency at Γ, without any longitudinal shift, typically 4% and at worst 14% (14), and the zone's boundary wasn't tested."}, "notes": ["The force constants are from frozen waves at 15 distinct wavevectors, on a superlattice that is at least 14 Å across.", "The electrons are smeared by 0.15 eV, which weakens any anomaly that comes from the Fermi surface.", "The sums over the modes are given whether or not the crystal survives to each temperature, and leave out anharmonicity, thermal expansion and the electrons' part.", "The k-points can move a metal's low modes far: in our tests a denser mesh raised one by half in one metal, and made a large imaginary one real in another.", "An instability that the Fermi surface causes between the calculated wavevectors could be missed, as could a weak one to a uniform strain.", "The Debye temperature is that of a Debye spectrum with the same mean frequency, and can lie far from the usual one, which rests on the sound waves.", "The dispersion's lines are in the reciprocal axes of the conventional cell, and run from Γ up to the wave that doubles the primitive cell. A point with * is interpolated, which is least sure for the lowest branches, and can make a real mode imaginary.", "Wavevectors q are in the reciprocal axes of the conventional cell."], "structure": {"cell": {"a": 3.639, "b": 3.61, "c": 14.252}, "sites": [["Ti", "2e", 0.25, 0, 0.1079], ["Ti", "2f", 0.25, 0.5, 0.6076], ["Ge", "2e", 0.25, 0, 0.4379], ["Ge", "2e", 0.25, 0, 0.7497], ["Ge", "2f", 0.25, 0.5, 0.9379], ["Si", "2f", 0.25, 0.5, 0.2499]], "relaxed_in": "r²SCAN", "starting_structure": "an ordered model of a disordered alloy, made by putting other elements into a structure from the Materials Project or the Crystallography Open Database and relaxing it with the learned potential PET-OMat"}, "values": {"has_imaginary_modes": false, "highest_frequency_cm-1": 337, "optical_frequencies_at_gamma_cm-1": [68, 85, 87, 87, 110, 111, 116, 133, 134, 135, 148, 156, 166, 198, 198, 205, 209, 255, 263, 264, 268, 270, 277, 282, 285, 288, 291, 292, 294, 295, 298, 299, 304], "frequencies_at_zone_boundary_cm-1": {"q = (0, 0, 1/2)": [41, 42, 46, 46, 60, 61, 102, 103, 115, 121, 134, 135, 144, 144, 157, 166, 197, 198, 206, 208, 257, 259, 264, 268, 270, 280, 282, 286, 288, 291, 291, 292, 295, 299, 301, 302], "q = (0, 1/2, 0)": [85, 85, 137, 152, 158, 165, 167, 175, 175, 180, 190, 190, 201, 205, 206, 209, 213, 221, 222, 229, 239, 240, 244, 244, 250, 252, 263, 269, 271, 273, 287, 290, 293, 296, 335, 336], "q = (0, 1/2, 1/2)": [85, 85, 139, 148, 159, 166, 167, 172, 178, 178, 190, 193, 201, 202, 204, 210, 213, 222, 223, 227, 239, 240, 242, 245, 251, 251, 262, 270, 271, 273, 284, 292, 294, 295, 334, 337], "q = (1/2, 1/2, 0)": [111, 111, 112, 112, 134, 134, 134, 134, 145, 145, 148, 148, 169, 169, 195, 195, 201, 201, 233, 233, 234, 234, 248, 248, 282, 282, 282, 282, 298, 298, 303, 303, 333, 333, 335, 335], "q = (1/2, 1/2, 1/2)": [111, 111, 112, 112, 134, 134, 134, 134, 145, 145, 148, 148, 170, 170, 195, 195, 201, 201, 233, 233, 234, 234, 248, 248, 282, 282, 282, 282, 298, 298, 303, 303, 333, 333, 335, 335], "q = (1/2, 0, 0)": [112, 112, 116, 116, 149, 149, 161, 161, 165, 165, 178, 178, 179, 179, 213, 213, 227, 227, 236, 236, 248, 248, 256, 256, 258, 258, 264, 264, 266, 266, 292, 292, 294, 294, 334, 334], "q = (1/2, 0, 1/2)": [113, 113, 115, 115, 149, 149, 161, 161, 165, 165, 178, 178, 179, 179, 212, 212, 227, 227, 236, 236, 249, 249, 256, 256, 258, 258, 264, 264, 266, 266, 292, 292, 294, 294, 334, 334]}, "dispersion_cm-1": {"(ζ, 0, 0)": {"ζ = 0": [0, 0, 0, 68, 85, 87, 87, 110, 111, 116, 133, 134, 135, 148, 156, 166, 198, 198, 205, 209, 255, 263, 264, 268, 269, 277, 282, 285, 288, 291, 292, 294, 295, 298, 299, 304], "ζ = 1/4": [77, 91, 94, 97, 116, 121, 127, 137, 140, 156, 158, 160, 163, 163, 184, 191, 196, 206, 211, 220, 244, 245, 247, 262, 262, 264, 272, 280, 286, 288, 295, 296, 296, 297, 315, 318], "ζ = 1/2": [112, 112, 116, 116, 149, 149, 161, 161, 165, 165, 178, 178, 179, 179, 213, 213, 227, 227, 236, 236, 248, 248, 256, 256, 258, 258, 264, 264, 266, 266, 292, 292, 294, 294, 334, 334]}, "(0, ζ, 0)": {"ζ = 0": [0, 0, 0, 68, 85, 87, 87, 110, 111, 116, 133, 134, 135, 148, 156, 166, 198, 198, 205, 209, 255, 263, 264, 268, 269, 277, 282, 285, 288, 291, 292, 294, 295, 298, 299, 304], "ζ = 1/4*": [73, 90, 96, 97, 122, 127, 128, 133, 150, 159, 167, 168, 169, 172, 182, 194, 195, 198, 209, 214, 240, 250, 251, 266, 269, 274, 274, 276, 282, 285, 290, 295, 296, 299, 317, 317], "ζ = 1/2": [85, 85, 137, 152, 158, 165, 167, 175, 175, 180, 190, 190, 201, 205, 206, 209, 213, 221, 222, 229, 239, 240, 244, 244, 250, 252, 263, 269, 271, 273, 287, 290, 293, 296, 335, 336]}, "(0, 0, ζ)": {"ζ = 0": [0, 0, 0, 68, 85, 87, 87, 110, 111, 116, 133, 134, 135, 148, 156, 166, 198, 198, 205, 209, 255, 263, 264, 268, 269, 277, 282, 285, 288, 291, 292, 294, 295, 298, 299, 304], "ζ = 1/4*": [21, 23, 31, 59, 67, 88, 94, 103, 109, 129, 133, 134, 135, 147, 157, 166, 198, 198, 205, 209, 255, 261, 264, 268, 270, 278, 282, 286, 287, 291, 292, 293, 295, 299, 300, 303], "ζ = 1/2": [41, 42, 46, 46, 60, 61, 102, 103, 115, 121, 134, 135, 144, 144, 157, 166, 197, 198, 206, 208, 257, 259, 264, 268, 270, 280, 282, 286, 288, 291, 291, 292, 295, 299, 301, 302]}}, "density_of_states": {"bin_width_cm-1": 20, "percent_of_modes": [0, 0, 0, 1, 4, 6, 6, 10, 8, 7, 8, 5, 11, 10, 14, 5, 5]}, "mean_frequency_cm-1": 213, "mean_frequency_by_element_cm-1": {"Ti": 238, "Ge": 175, "Si": 278}, "debye_temperature_of_the_mean_frequency_K": 410, "widest_gap_cm-1": 0, "zero_point_energy_meV_per_atom": 39.7, "vibrational_free_energy_meV_per_atom": {"50 K": 40, "100 K": 38, "200 K": 24, "298 K": 1, "600 K": -112, "1000 K": -321}, "vibrational_entropy_J_per_K_mol_atoms": {"50 K": 1.4, "100 K": 6.8, "200 K": 18.4, "298 K": 27.0, "600 K": 43.6, "1000 K": 56.1}, "isochoric_heat_capacity_J_per_K_mol_atoms": {"50 K": 3.9, "100 K": 12.4, "200 K": 20.3, "298 K": 22.7, "600 K": 24.4, "1000 K": 24.7}, "isochoric_specific_heat_at_298_K_J_per_g_K": 0.398, "mean_on_site_force_constant_N_per_m": {"Ti": 169, "Ge": 147, "Si": 133}, "rms_displacement_along_one_axis_at_298_K_Å": {"Ti": 0.065, "Ge": 0.072, "Si": 0.072}, "rms_displacement_along_one_axis_at_0_K_Å": {"Ti": 0.04, "Ge": 0.039, "Si": 0.048}, "rms_displacement_by_axis_at_298_K_Å": {"Ti": {"a": 0.064, "b": 0.063, "c": 0.066}, "Ge": {"a": 0.064, "b": 0.069, "c": 0.081}, "Si": {"a": 0.07, "b": 0.07, "c": 0.075}}}, "ground_state": {"method": "r²SCAN", "program": "dft", "energy_above_hull_meV_per_atom": 54, "magnetic_order": "none"}, "notes_on_the_results": {"notes": ["The zone's boundary is listed only where a wave doubles the cell. The softest mode there has 65% of its kinetic energy on Ge and 26% on Ti, and moves the atoms mostly along b.", "The spectrum has no gap wider than 6 cm⁻¹."]}, "run_times": {"this_property": ["r²SCAN single point, 114 runs: from 36 s (12 atoms, 640 k-points) to 13 min (48 atoms, 160 k-points) on 16 vCPUs, summing to 8.0 h.", "phonopy, phonon spectrum and thermal properties from given force constants (12 atoms): 2 s on 4 vCPUs (AMD EPYC).", "phonopy, phonon density of states from given force constants (12 atoms): 2 s on 4 vCPUs (AMD EPYC).", "phonopy, phonon dispersion from given force constants (12 atoms): 1 s on 4 vCPUs (AMD EPYC).", "Together these used 127 vCPU-hours."]}}